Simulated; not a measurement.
{"material": "amorphous Ge₆₉Bi₂₄Al₇ oxide", "family": "optical oxide films and glasses", "design": {"base": "Ge", "second": "Al", "second_percent": 7, "third": "Bi", "third_percent": 24, "fourth": null, "fourth_percent": 0}, "nominal_atomic_percent": {"Al": 2.46, "Bi": 8.44, "Ge": 24.25, "O": 64.85}, "method": "One cell of this glass, which learned potentials quenched from the melt and DFT then relaxed. One cell's values scatter about the glass's. Springs kept the hot anions from pairing. So fast a quench leaves more disorder than a real glass has, and the composition may really crystallise or unmix. VASP then calculated the cells in r²SCAN+rVV10 at one k-point, without spin. A cell counts as relaxed if no force is over 0.15 eV/Å. A learned potential proposes how the ions follow a strain or a field, and directions in which it slides are pinned. That can leave one cell's modulus a fifth too high. The moduli are Voigt's averages, an upper bound. Neighbours are counted within 1.32 times the cation's usual distance to its three nearest anions, and their means are over the cations. The mean bond length averages each kind of bond's median. The formation energy is from the elements' crystals and molecules, whose runs had their own cutoff and k-meshes, with no correction. The electrons' responses are plain r²SCAN's. The spectrum is of independent electrons on a finer mesh, with the empty bands raised by HSE06's shift. Tauc's line is fitted where α is 30,000 to 200,000 per cm, and no gap is given where it ends well below the cells' lowest transitions. The index is at 633 nm, from ε∞ in a finite field, with that spectrum's dispersion.", "check_against_measurements": {"summary": "Against measurements on dense films and bulk glasses of oxides and oxynitrides, this method's mean error, and its root-mean-square error in a change, were: density 1% low and 5% (45 cases); Young's modulus 18% low and 21% (29 cases); index 1% high and 3% (34 cases); dielectric constant κ 3% low and 37% (76 cases); Tauc gap 13% low and 23% (31 cases, and 1 with no value). Over amorphous materials of all sorts, they were 1% high and 2% for 50 bond lengths, and 1% high and 13% for 53 coordination numbers. No formation energy or thermal conductivity was compared.", "properties": {"density": {"bar": "met", "least_change_taken_as_resolved": "12%"}, "Young's modulus": {"bar": "missed, with an error in a change of 21% (23% among films), against a bar of 11% and 64% for predicting no change", "least_change_taken_as_resolved": "26%"}, "refractive index": {"bar": "missed, with an error in a change of 4.1% among films, against a bar of 3.5% and 19% for predicting no change", "least_change_taken_as_resolved": "7%"}, "dielectric constant κ": {"bar": "missed, with an error in a change of 37% (45% among films), against a bar of 15% and 90% for predicting no change", "least_change_taken_as_resolved": "57%"}, "Tauc gap": {"bar": "missed, with an error in a change of 23%, against a bar of 9% and 39% for predicting no change", "least_change_taken_as_resolved": "26%"}, "mean bond length": {"bar": "missed, with an error in a change of 2.7% among films, against a bar of 2% and 22% for predicting no change", "least_change_taken_as_resolved": "4%"}, "mean coordination number": {"bar": "missed, with an error in a change of 13% (15% among films), against a bar of 10% and 69% for predicting no change", "least_change_taken_as_resolved": "17%"}}}, "atoms_in_the_cell": {"Al": 3, "Bi": 9, "Ge": 24, "O": 66}, "density_g_per_cm3": 5.059, "youngs_modulus_gpa": 52.37, "mean_coordination": 4.528, "mean_bond_length_angstrom": 1.945, "formation_energy_ev_per_atom": -1.753, "bulk_modulus_gpa": 35.809, "shear_modulus_gpa": 20.844, "failures": [], "structure_from_the_learned_potential": {"cubic_cell_side_angstrom": 11.681, "positions_angstrom": {"Al": [[5.209, 8.767, 9.87], [11.286, 2.065, 10.4], [5.072, 6.833, 3.183]], "Bi": [[8.844, 11.394, 6.381], [6.968, 4.541, 1.541], [2.739, 11.573, 8.907], [6.637, 11.059, 11.542], [0.315, 6.59, 10.561], [4.216, 3.248, 7.519], [7.413, 2.729, 9.01], [7.942, 3.766, 5.642], [2.395, 0.97, 4.932]], "Ge": [[8.918, 5.966, 8.241], [8.895, 7.684, 0.587], [6.695, 5.947, 10.498], [1.317, 4.305, 5.94], [7.866, 8.086, 3.798], [8.306, 8.978, 9.417], [10.823, 10.863, 9.122], [0.011, 10.584, 3.09], [5.501, 0.043, 6.319], [9.677, 8.334, 6.571], [6.291, 10.949, 3.382], [0.896, 11.403, 0.09], [1.178, 8.635, 1.208], [4.302, 9.262, 1.36], [0.864, 10.249, 6.476], [4.799, 3.943, 3.859], [3.785, 8.933, 7.061], [3.565, 6.274, 5.69], [8.757, 1.876, 0.311], [1.827, 3.493, 0.101], [9.024, 0.78, 3.184], [4.307, 2.199, 10.493], [10.662, 3.562, 7.924], [1.714, 3.444, 3.197]], "O": [[8.118, 5.629, 6.745], [5.68, 0.357, 4.592], [0.011, 2.498, 8.781], [6.481, 3.118, 7.074], [9.576, 1.81, 1.887], [0.947, 10.779, 4.573], [9.113, 2.896, 7.405], [5.606, 7.109, 9.861], [10.501, 7.103, 0.32], [4.375, 7.312, 6.848], [7.227, 2.697, 0.446], [1.377, 4.793, 4.261], [7.059, 9.621, 4.219], [8.431, 0.408, 11.101], [7.526, 0.107, 2.45], [5.19, 7.894, 1.848], [4.916, 5.159, 2.595], [0.697, 10.35, 8.469], [10.017, 9.42, 9.593], [8.197, 8.99, 11.333], [5.079, 10.671, 2.157], [6.692, 9.794, 9.536], [3.943, 9.272, 8.76], [11.284, 0.225, 10.527], [1.194, 4.649, 10.652], [3.424, 2.922, 3.475], [5.312, 3.253, 9.493], [0.845, 2.056, 11.616], [10.212, 4.937, 8.945], [10.889, 9.638, 6.318], [2.201, 5.67, 6.65], [9.843, 0.247, 8.168], [0.082, 8.91, 2.562], [0.608, 11.662, 1.804], [4.502, 4.76, 5.429], [3.668, 7.108, 4.193], [7.838, 6.294, 0.225], [3.525, 2.989, 0.158], [9.171, 7.957, 4.951], [10.264, 7.066, 7.55], [2.429, 11.616, 11.01], [8.766, 1.452, 4.758], [1.476, 4.168, 1.668], [6.702, 6.813, 3.885], [8.411, 9.235, 7.473], [2.649, 9.398, 1.837], [6.961, 0.213, 7.227], [3.046, 2.048, 9.222], [1.564, 7.117, 0.498], [8.274, 7.202, 9.384], [9.783, 2.756, 10.9], [4.704, 10.154, 6.215], [2.238, 2.84, 6.211], [2.117, 9.004, 6.504], [0.908, 2.029, 3.797], [7.567, 4.89, 9.325], [8.655, 8.183, 2.248], [4.652, 9.498, 11.359], [5.77, 4.921, 11.585], [10.041, 11.038, 3.449], [11.349, 4.185, 6.437], [6.344, 3.23, 3.913], [0.576, 9.658, 11.578], [4.284, 1.153, 6.901], [1.474, 0.216, 6.737], [5.209, 0.711, 10.528]]}}, "structure_relaxed_by_dft": {"cubic_cell_side_angstrom": 11.605, "positions_angstrom": {"Al": [[5.137, 8.697, 9.82], [11.216, 2.063, 10.314], [5.072, 6.781, 3.139]], "Bi": [[8.798, 11.304, 6.325], [6.94, 4.451, 1.539], [2.776, 11.516, 8.874], [6.571, 10.983, 11.459], [0.286, 6.534, 10.403], [4.164, 3.299, 7.494], [7.363, 2.624, 8.907], [7.884, 3.752, 5.562], [2.375, 0.974, 4.922]], "Ge": [[8.836, 5.891, 8.214], [8.835, 7.655, 0.582], [6.669, 5.9, 10.426], [1.299, 4.326, 5.898], [7.824, 8.025, 3.787], [8.22, 8.925, 9.348], [10.777, 10.767, 9.073], [0.026, 10.485, 3.095], [5.483, 0.102, 6.325], [9.617, 8.25, 6.551], [6.239, 10.887, 3.382], [0.918, 11.393, 0.125], [1.128, 8.547, 1.164], [4.254, 9.215, 1.384], [0.875, 10.163, 6.462], [4.749, 3.892, 3.791], [3.782, 8.877, 7.009], [3.572, 6.255, 5.632], [8.692, 1.814, 0.27], [1.817, 3.474, 0.095], [8.985, 0.772, 3.162], [4.286, 2.202, 10.437], [10.593, 3.532, 7.861], [1.643, 3.432, 3.176]], "O": [[8.07, 5.617, 6.682], [5.688, 0.41, 4.597], [0.031, 2.458, 8.689], [6.409, 3.089, 6.981], [9.544, 1.769, 1.836], [0.972, 10.681, 4.576], [9.046, 2.871, 7.318], [5.529, 7.038, 9.804], [10.463, 7.116, 0.3], [4.433, 7.275, 6.779], [7.126, 2.57, 0.443], [1.37, 4.818, 4.219], [6.997, 9.55, 4.231], [8.401, 0.355, 10.945], [7.491, 0.083, 2.432], [5.238, 7.9, 1.859], [4.894, 5.12, 2.531], [0.729, 10.227, 8.433], [9.94, 9.334, 9.536], [8.093, 8.951, 11.261], [4.98, 10.652, 2.19], [6.599, 9.745, 9.468], [3.87, 9.205, 8.719], [11.228, 0.238, 10.452], [1.177, 4.576, 10.515], [3.359, 2.887, 3.414], [5.302, 3.253, 9.444], [0.825, 2.022, 11.569], [10.165, 4.889, 8.924], [10.805, 9.578, 6.301], [2.208, 5.679, 6.616], [9.815, 0.244, 8.1], [0.051, 8.813, 2.548], [0.641, 0.001, 1.856], [4.489, 4.722, 5.364], [3.663, 7.085, 4.131], [7.809, 6.235, 0.243], [3.515, 2.965, 0.21], [9.152, 7.897, 4.914], [10.208, 7.006, 7.564], [2.474, 11.57, 10.997], [8.73, 1.479, 4.732], [1.4, 4.162, 1.643], [6.693, 6.711, 3.857], [8.323, 9.158, 7.424], [2.598, 9.288, 1.855], [6.941, 0.266, 7.253], [2.991, 2.104, 9.188], [1.58, 7.065, 0.396], [8.175, 7.139, 9.347], [9.698, 2.745, 10.795], [4.685, 10.133, 6.194], [2.22, 2.861, 6.186], [2.12, 8.901, 6.436], [0.824, 2.044, 3.838], [7.536, 4.817, 9.257], [8.611, 8.166, 2.24], [4.603, 9.449, 11.301], [5.729, 4.871, 11.511], [9.981, 10.951, 3.488], [11.246, 4.216, 6.381], [6.302, 3.175, 3.794], [0.557, 9.646, 11.507], [4.233, 1.187, 6.883], [1.495, 0.212, 6.738], [5.14, 0.675, 10.355]]}}, "run_times": ["melt and quench on the learned potential PET-MAD-S 1.6 (with VASP's single points, to correct its pressure), 6 runs (97 to 102 atoms): 6,262 to 8,835 s each on 4 vCPUs (AMD EPYC).", "r²SCAN+rVV10 relaxation in VASP, 6 runs (97 to 102 atoms): 637 to 4,543 s each on 16 vCPUs (AMD EPYC, Intel Xeon).", "r²SCAN response to a field in VASP, 4 runs (97 to 102 atoms): 912 to 4,857 s each on 16 vCPUs (AMD EPYC, Intel Xeon).", "r²SCAN+rVV10 force constants in VASP, 3 runs (97 to 102 atoms): 1,006 to 1,174 s each on 16 vCPUs (AMD EPYC, Intel Xeon).", "r²SCAN+rVV10 elastic constants in VASP, 6 runs (97 to 102 atoms): 1,682 to 2,806 s each on 16 vCPUs (AMD EPYC, Intel Xeon).", "HSE06 levels in VASP, 4 runs (97 to 102 atoms): 322 to 504 s each on 16 vCPUs (AMD EPYC, Intel Xeon).", "r²SCAN optical spectrum in VASP, 4 runs (97 to 102 atoms): 703 to 1,070 s each on 16 vCPUs (AMD EPYC, Intel Xeon).", "r²SCAN response to a field in VASP (again, by damped steps, as the Born charges had missed their sum rule), 2 runs (97 to 102 atoms): 3,162 to 3,836 s each on 16 vCPUs (AMD EPYC).", "r²SCAN response to a field in VASP (again, by damped steps, as the Born charges had missed their sum rule), with no result: 4,738 s on 16 vCPUs (Intel Xeon)."]}